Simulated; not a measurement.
{"formula": "SrHfO3", "space_group": "P4/mbm", "property": "elastic stiffness", "method": {"name": "r²SCAN, from the stresses under strains of about 1% with the atoms relaxed, at 0 K", "program": "dft", "known_error": "In our tests of r²SCAN on semiconductors and insulators without moments, the bulk modulus was typically 6% from the measured one (167 crystals), and the shear modulus 4%, mostly too high (57)."}, "notes": ["The constants are the independent ones, in Voigt's notation, with x along a and y in the plane of a and b.", "The first three moduli are a polycrystal's, as Hill's means of Reuss's and Voigt's bounds, and they give the sound speeds and the Debye temperature. The hydrostatic bulk modulus is a single crystal's, in the limit of zero pressure. The minimum conductivity is Cahill's estimate of what vibrations alone would carry in the same solid fully disordered, at high temperature, and isn't the crystal's.", "An elastically stable crystal can still have unstable vibrations.", "The values leave out spin–orbit coupling.", "The remaining notes are on the crystal's structure and ground state.", "The gap in r²SCAN is typically 20 to 30% too narrow, by our tests."], "caution": "The crystal's structure or ground state is in some doubt; see the notes after the results.", "structure": {"cell": {"a": 5.748, "c": 4.152}, "sites": [["Sr", "2c", 0, 0.5, 0.5], ["Hf", "2a", 0, 0, 0], ["O", "2b", 0, 0, 0.5], ["O", "4g", 0.1983, 0.6983, 0]], "relaxed_in": "r²SCAN", "starting_structure": "a calculated one from the Materials Project"}, "values": {"bulk_modulus_GPa": 165, "shear_modulus_GPa": 106, "young_modulus_GPa": 262, "poisson_ratio": 0.24, "elastically_stable": true, "elastic_constants_GPa": {"C11": 269, "C12": 94.2, "C13": 98.7, "C33": 381, "C44": 100, "C66": 127}, "density_g_per_cm3": 7.61, "hydrostatic_bulk_modulus_GPa": 163, "bulk_modulus_bounds_GPa": [163, 167], "shear_modulus_bounds_GPa": [105, 107], "universal_anisotropy_index": 0.14, "bulk_over_shear_modulus": 1.55, "young_moduli_along_x_y_z_GPa": [224, 224, 327], "linear_compressibilities_along_x_y_z_per_TPa": [2.38, 2.38, 1.4], "longitudinal_sound_speed_km_per_s": 6.34, "transverse_sound_speed_km_per_s": 3.73, "mean_sound_speed_km_per_s": 4.14, "debye_temperature_K": 515, "minimum_lattice_thermal_conductivity_W_per_m_K": 1.3}, "measured": ["Measured on SrHfO3 (orthorhombic perovskite, Pnma): Debye temperature 490 K (ceramic, from elastic constants, 91% dense, ultrasonic pulse-echo).", "Measured on SrHfO3 (perovskite, Pnma): Young's modulus 220 GPa (polycrystal, 91% dense).", "Measured on SrHfO3 (Pnma): Young's modulus 219.8 GPa (polycrystal).", "Measured on SrHfO3 (orthorhombic perovskite, Pnma): Young's modulus 220 GPa (ceramic, 298 K, 91% dense, ultrasonic pulse-echo).", "Measured on SrHfO3 (orthorhombic perovskite, Pnma): density 7.6 g/cm³.", "Measured on SrHfO3 (orthorhombic perovskite, Pnma): longitudinal speed of sound 6118 m/s, or 6.118 km/s (ceramic, 298 K, 91% dense, ultrasonic pulse-echo).", "Measured on SrHfO3 (orthorhombic perovskite, Pnma): longitudinal speed of sound 6118 m/s (ceramic, 298 K, 91% dense, ultrasonic pulse-echo).", "Measured on SrHfO3 (orthorhombic perovskite, Pnma): shear modulus 87.9 GPa (ceramic, 298 K, 91% dense, ultrasonic pulse-echo).", "Measured on SrHfO3 (orthorhombic perovskite, Pnma): transverse speed of sound 3531 m/s (ceramic, 298 K, 91% dense, ultrasonic pulse-echo).", "Measured on SrHfO3 (orthorhombic perovskite, Pnma): transverse speed of sound 3.531 km/s (ceramic, 298 K, 91% dense, ultrasonic pulse-echo)."], "ground_state": {"method": "r²SCAN", "program": "dft", "energy_above_hull_meV_per_atom": 13, "magnetic_order": "none"}, "notes_on_the_results": {"notes": ["The remaining notes are on the crystal's structure and ground state.", "The crystal lies 13 meV per atom above another structure of this formula, one from the Materials Project in space group Pnma."]}, "run_times": {"this_property": ["r²SCAN relaxation in a fixed cell for the elastic constants, 2 runs (10 atoms, 175 k-points, 3 steps): 10 s each on 16 vCPUs (AMD EPYC).", "r²SCAN relaxation in a fixed cell for the elastic constants, 3 runs (10 atoms, 175 k-points): from 8 s (1 step) to 19 s (3 steps) on 4 vCPUs (AMD EPYC), summing to 44 s.", "Together these used 8.3 vCPU-minutes."]}}